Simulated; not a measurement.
{"title": "A matched pair for the selective deposition of Mo: MoCl₅, with Si(nPr)Cl₃ as the inhibitor, on TiN(100) and on Al₂O₃", "precursor": "MoCl₅ [molybdenum pentachloride]", "inhibitor": "Si(nPr)Cl₃ [trichloro(propyl)silane]", "co-reactant": "H₂ [hydrogen]", "series": ["Selective deposition: MoCl₅ [molybdenum pentachloride], after each inhibitor, on two surfaces. The first is bare TiN(100), and the second is amorphous Al₂O₃ with 7.2 OH per nm²"], "method": "Plane-wave PAW DFT, on periodic slabs. Learned potentials quenched any glass and proposed the poses and paths, and r²SCAN+rVV10 refined the lowest, so it gives the structures, bond lengths and charges. The other functionals' energies are single points on those structures, with hybrids only where the slab has a gap. A lower pose or path may exist, and only a few sorts of first reaction were searched. On a layer those were up to three sorts at what is left of the surface, and one attack on the inhibitor.", "known_errors": "Such calculations failed our test of whether they predict a measured selectivity. A kinetic rule, which we fixed beforehand, turned their energies into a call of growth on one surface, on the other, or with no selectivity. It was right for 22 of 50 published cases (44%), where always saying “no selectivity” is right for 25. Of the 25 selective cases it got 6 and had 3 backwards, and it called 9 of the other 25 selective. Where all the functionals agreed it was right for 19 of 38. On 24 further cases it got 11, as does that same guess. This tests the slabs, the energies and that rule together, and says nothing of any one energy's accuracy. The simpler comparisons of rates that are given here weren't tested themselves, and neither they nor the methods' agreement should be read as a forecast of whether or where a film grows. Each surface is one small, ideal patch, which is taken to stay as it is. A rate is that of the most reactive site that was found, however scarce, so a face with few such sites can seem as reactive as one with many. Steps, grain boundaries, dirt, later reactions, the precursor's decomposition in the gas and the growth of nuclei are left out, so a ratio of first steps' rates isn't a film's selectivity. This method's transition states missed our check against measurements: r²SCAN+rVV10 put 18 of 19, mostly of small molecules on silicon and metals, lower against the gas than experiments do, and was off by 0.38 eV on average (76% of their mean size, or 3.7 decades in a rate at 250 °C), and rev-vdW-DF2 by 0.30 eV (59%). A second check judged r²SCAN+rVV10's mean errors by pass marks that we fixed beforehand. Its measurements are mostly of small molecules, and its desorptions mostly of weakly bound ones, near 200 K. The 55 free-energy barriers to desorption from metals were 22% off, mostly too high, which passes, but is no better than guessing one value for all (rev-vdW-DF2 was 30% off, mostly too low, and misses). Without Au and Ag r²SCAN+rVV10's error is 32%, which would miss. The 31 on bare oxides and graphite were 18% off, which passes (rev-vdW-DF2 was 29% off, and misses). The 20 prefactors of desorption were 1.5 decades off, mostly too high, which only just passes, but is no better than guessing one value for all. The 16 free-energy barriers to a first reaction on metals were 26% off, mostly too low, which misses (rev-vdW-DF2 was 26% off, mostly too low, and misses). The 14 free-energy barriers to a layer's decomposition on metals were 51% off, mostly too high, which misses, and is no better than guessing one value for all (rev-vdW-DF2 was 50% off, and misses). The worst was four times too high, in a perfect layer that left its fragments no free site, and 3 more layers gave no value. The 10 chances that a precursor reacts at a collision were 4.2 decades off, too high in 8, which misses, and is no better than guessing one value for all (rev-vdW-DF2 was 4.0 decades off, too high in 8, and misses). About half of those references are our estimates from the dose that saturates a face, whereas the calculation is for its best site. The 12 chances that H₂ or CH₄ reacts at a collision with a metal were 1.6 decades off, too high in 12, which passes (rev-vdW-DF2 was 1.0 decades off, too high in 10, and passes). The 43 full layers' densities were 27% off, which misses. On metals the outcome was right for 42 of 43 molecules that react on heating, and 18 of 27 that leave whole, which misses. Another 5 of its slowest cases hadn't ended. No rate was checked for a precursor of Mo, Ru or Hf, on a native oxide, or for any precursor on a layer. The Al₂O₃ slab isn't in its lowest form. The values here count from the slab as it was prepared, unless they say otherwise.", "definitions": "Energies are electronic ones, in eV, with no zero-point term. A binding energy, a top and a reaction energy count from the surface and the molecule apart, and are negative where they lie lower. A reaction's top is its highest saddle, or what stands in for one, and its products may lie higher still. Its barrier is that top above the whole molecule's bound state, as it's given. No barrier was searched between that state and the gas or a path's start, so the desorption barrier is taken as the binding's size. A reaction's values are those of the site where its path was followed, and its product may lie lower at another. A table of the fastest reaction's rates takes each method's own fastest at each temperature. Where an earlier saddle is given, though, it does lie between the gas and the bound state, and the top is the highest after it. But on a layer each reaction's way in from the gas was followed too, and gives the top where it's the harder step. A layer's loss counts from the intact layer, with any co-reactant apart. It's that of one of the better-held molecules, so a weaker one may go sooner, and the last ones later. A method that has no value for it is given r²SCAN+rVV10's in the fates. Those and the uptakes are a freshly dosed layer's, before any co-reactant. A star marks what is bound to the surface, and ·H a molecule or ligand that has taken up a hydrogen.", "rates": {"about": "Rates are by transition-state theory, from each named method's energies on r²SCAN+rVV10's structures, with a value for each temperature. The spread is the range of the methods' logarithms. rev-vdW-DF2 and optB88-vdW are close kin, so their agreement shows little. Gases are ideal, with their translation, rigid rotation, symmetry number and spin. Calculated vibrations are r²SCAN+rVV10's harmonic ones, of the whole molecule and of the surface's light atoms that it engages. A small imaginary one counts as real, and any under 50 cm⁻¹ is raised to that. Vibrations from the clean face are r²SCAN+rVV10's harmonic ones for the same sort of state without the inhibitor, so they leave out any entropy that crowding takes. Estimated vibrations come from a rule of ours, which turns a gas's rigid motions into soft vibrations and is fitted to calculated ones, so their prefactors are only typical ones. On 919 calculated states, most of them outside that fit, it misses the free energy's thermal part by 12% on average (about 13-fold in a rate at 280 °C), and by far more with bulky ligands, so it's shifted to match a like calculated state where there is one. Every site is taken to cover 0.2 nm², to match the calculated one, to ignore its neighbours and to trap each molecule that strikes it while it's empty. Desorption follows from that by detailed balance. Where an earlier saddle lies between the gas and the bound molecule, desorption has to cross that too. “At once” marks a constant over kT/h, about 10¹³ s⁻¹, where this theory fails and no spread is given. A reaction's rate is how fast an unreacted site is converted for good, if that were its only reaction. A product can fall back until its by-product leaves, or until a further step uses it up, which is assumed to take a second. Only the time that a site spends unreacted is counted, so a rate can exceed that step's. A layer's group that leaves as a molecule counts as lost only once it's in the gas. The rate includes the wait for a molecule, so it can't exceed the collisions, and methods that all reach that limit may still differ on the barrier. Tunnelling, other conformers and a weakly bound molecule's free gliding are left out, so the spread isn't the whole error. These are single steps on an ideal face, and not rates of growth.", "celsius": [250, 400, 550], "pressures_Pa": {"precursor": 10, "inhibitor": 100, "co-reactant": 100}}, "surfaces": {"TiN(100)": {"is": "bare TiN(100)", "work_function_eV": {"r²SCAN+rVV10": 2.79}}, "Al₂O₃": {"is": "amorphous Al₂O₃ with 7.2 OH per nm²", "note": "This is one patch of 1.1 nm² of one glass, whose sites differ from each other and from other patches'.", "its_form_here": "These are the values of another form of the surface, 0.15 eV below the prepared one in r²SCAN+rVV10, to which it relaxed once a molecule was taken off.", "slab's_band_edges_from_the_vacuum_eV": {"r²SCAN+rVV10": {"highest_filled": -6.02, "lowest_empty": -1.62}, "HSE06-D3(BJ)": {"highest_filled": -6.81, "lowest_empty": -1.44}}}}, "precursor_on_the_clean_surfaces": {"TiN(100)": {"cell": "1.16 nm², 104 atoms before the gas, 3×3 k-points and 510 eV", "whole_molecule": {"held_by": "4 bonds between its Cl and the face's Ti and 1 bond between its Mo and the face's N", "shortest_distances_Å": {"its Cl to the face's Ti": 2.42, "its Mo to the face's N": 2.23}, "its_most_stretched_bond": "Mo–Cl, by 10%", "bader_charge_of_the_bound_molecule_e": -1.43, "binding_energy_eV": {"r²SCAN+rVV10": -6.57, "rev-vdW-DF2": -5.69, "optB88-vdW": -5.89, "spread": "0.88 eV (13%)"}, "vibrations": "calculated", "desorption": {"log10_prefactor_per_second_at_400_C": 18.9, "log10_rate_constant_per_second": {"r²SCAN+rVV10": [-43.1, -29.3, -20.5], "rev-vdW-DF2": [-34.6, -22.7, -15.1], "optB88-vdW": [-36.6, -24.2, -16.4], "spread": [8.5, 6.6, 5.4]}}}, "fastest_reaction_by_r²SCAN+rVV10_at_400_C": {"equation": "MoCl₅ → MoCl₄* + Cl*", "doubts": ["Some of these results are doubtful; see the notes after them."], "sort": "scission of its Mo–Cl bond", "lengths_at_its_top_Å": {"Mo–Cl, parting": 3.46}, "bader_charge_of_the_gas's_atoms_at_its_end_e": -1.78, "top_eV": {"r²SCAN+rVV10": -5.63, "rev-vdW-DF2": -4.83, "optB88-vdW": -5.07, "spread": "0.80 eV (14%)"}, "reaction_energy_eV": {"r²SCAN+rVV10": -6.79, "rev-vdW-DF2": -5.97, "optB88-vdW": -6.19, "spread": "0.82 eV (12%)"}, "vibrations": "calculated", "log10_prefactor_per_second_at_400_C": 12.8, "notes_on_the_results": {"doubts": ["By r²SCAN+rVV10 at 400 °C its product mostly falls back, so its rate rests on the assumed further step, and would be higher if that is quicker."]}}}}, "inhibitor_on_the_clean_surfaces": {"TiN(100)": {"cell": "1.16 nm², 104 atoms before the gas, 3×3 k-points and 510 eV", "whole_molecule": {"held_by": "1 bond between its Si and the face's N and 3 bonds between its Cl and the face's Ti", "shortest_distances_Å": {"its Si to the face's N": 1.72, "its Cl to the face's Ti": 2.5}, "its_most_stretched_bond": "Si–Cl, by 17%", "bader_charge_of_the_bound_molecule_e": -0.04, "binding_energy_eV": {"r²SCAN+rVV10": -1.91, "rev-vdW-DF2": -1.63, "optB88-vdW": -1.82, "spread": "0.28 eV (15%)"}, "vibrations": "calculated", "desorption": {"log10_prefactor_per_second_at_400_C": 18.4, "log10_rate_constant_per_second": {"r²SCAN+rVV10": [1.3, 5.2, 7.6], "rev-vdW-DF2": [4.1, 7.3, 9.3], "optB88-vdW": [2.2, 5.9, 8.1], "spread": [2.8, 2.1, 1.7]}}}, "fastest_reaction_by_r²SCAN+rVV10_at_400_C": {"equation": "Si(nPr)Cl₃ → SiC₃H₇Cl₂* + Cl*", "sort": "a reaction in which its Si–Cl bond parts", "lengths_at_its_top_Å": {"Si–Cl, parting": 2.17}, "bader_charge_of_the_gas's_atoms_at_its_end_e": -1.3, "barrier_eV": {"rev-vdW-DF2": 1.24, "optB88-vdW": 1.25}, "top_eV": {"r²SCAN+rVV10": -0.55, "rev-vdW-DF2": -0.39, "optB88-vdW": -0.56, "spread": "0.17 eV (31%)"}, "reaction_energy_eV": {"r²SCAN+rVV10": -2.6, "rev-vdW-DF2": -2.23, "optB88-vdW": -2.52, "spread": "0.37 eV (14%)"}, "vibrations": "calculated", "log10_prefactor_per_second_at_400_C": 14.1}, "log10_rate_of_the_fastest_reaction_per_site_per_second": {"r²SCAN+rVV10": [2.5, 3.6, 2.7], "rev-vdW-DF2": [2.2, 2.7, 0.6], "optB88-vdW": [2.3, 3.9, 2.3], "spread": [0.3, 1.2, 2.1]}, "other_reactions": [{"equation": "Si(nPr)Cl₃ → Si(nPr)Cl₂* + Cl*", "r²SCAN+rVV10": {"reaction_energy_eV": -2.1}, "notes_on_the_results": {"doubts": ["At 400 °C its product mostly falls back."]}}]}, "Al₂O₃": {"cell": "1.11 nm², 111 atoms before the gas, 1×1 k-points and 540 eV", "doubts": ["Some of these results are doubtful; see the notes after them."], "whole_molecule": {"held_by": "1 bond between its Si and the face's O and 3 hydrogen bonds between its Cl and the face's H", "shortest_distances_Å": {"its Si to the face's O": 1.73, "its Cl to the face's H": 2.21}, "its_most_stretched_bond": "Si–Cl, by 16%", "bader_charge_of_the_bound_molecule_e": 0.02, "binding_energy_eV": {"r²SCAN+rVV10": -0.95, "rev-vdW-DF2": -0.7, "optB88-vdW": -0.93, "HSE06-D3(BJ)": -1.08, "ωB97M-V": -1.09, "spread": "0.39 eV (41%)"}, "vibrations": "calculated", "desorption": {"log10_prefactor_per_second_at_400_C": 12.5, "log10_rate_constant_per_second": {"r²SCAN+rVV10": [9.1, 9.9, 10.4], "rev-vdW-DF2": [10.5, 10.9, 11.2], "optB88-vdW": [10.4, 10.9, 11.2], "HSE06-D3(BJ)": [8.9, 9.7, 10.2], "ωB97M-V": [8.7, 9.6, 10.1], "spread": [1.8, 1.3, 1.1]}}}, "fastest_reaction_by_r²SCAN+rVV10_at_400_C": {"equation": "O–H* + Si(nPr)Cl₃ → O–Si(nPr)Cl₂* + HCl", "doubts": ["Some of these results are doubtful; see the notes after them."], "sort": "exchange of its Cl with the face's O–H", "lengths_at_its_top_Å": {"O–H, parting": 1.05, "Si–Cl, parting": 2.65, "H–Cl, forming": 1.78, "Si–O, forming": 1.69}, "earlier_saddle_on_the_way_to_the_bound_molecule_eV": {"r²SCAN+rVV10": -0.55, "rev-vdW-DF2": -0.44, "optB88-vdW": -0.67, "HSE06-D3(BJ)": -0.66, "ωB97M-V": -0.64, "spread": "0.23 eV (42%)"}, "barrier_eV": {"r²SCAN+rVV10": 0.18, "rev-vdW-DF2": 0.14, "optB88-vdW": 0.16, "HSE06-D3(BJ)": 0.18, "ωB97M-V": 0.26, "spread": "0.12 eV (67%)"}, "top_eV": {"r²SCAN+rVV10": -0.78, "rev-vdW-DF2": -0.57, "optB88-vdW": -0.78, "HSE06-D3(BJ)": -0.9, "ωB97M-V": -0.82, "spread": "0.33 eV (42%)"}, "reaction_energy_with_the_by_product_in_the_gas_eV": {"r²SCAN+rVV10": -1.03, "rev-vdW-DF2": -0.87, "optB88-vdW": -1.07, "HSE06-D3(BJ)": -1.14, "ωB97M-V": -1.11, "spread": "0.27 eV (26%)"}, "desorption_barrier_of_the_by_product_eV": {"r²SCAN+rVV10": 0.49, "rev-vdW-DF2": 0.45, "optB88-vdW": 0.49, "HSE06-D3(BJ)": 0.49, "ωB97M-V": 0.41, "spread": "0.08 eV (16%)"}, "vibrations": "calculated", "log10_prefactor_per_second_at_400_C": 12.5, "notes_on_the_results": {"doubts": ["Its path starts from a form in which the molecule has made a five-fold adduct. The one way there that DFT traced has a saddle above the rest of its path, at about -0.55 eV in r²SCAN+rVV10. The bound molecule lies behind that too, so it counts in the rate from the gas, but not in the barrier from there. Another way might be lower."]}}, "log10_rate_of_the_fastest_reaction_per_site_per_second": {"r²SCAN+rVV10": [3.4, 2.4, 1.8], "rev-vdW-DF2": [2.3, 1.5, 1.1], "optB88-vdW": [4.4, 3.3, 2.5], "HSE06-D3(BJ)": [4.4, 3.2, 2.5], "ωB97M-V": [4.2, 3.1, 2.4], "spread": [2.1, 1.8, 1.4]}, "other_reactions": [{"equation": "Si(nPr)Cl₃ → SiC₃H₇Cl₂* + Cl*", "doubts": ["Some of these results are doubtful; see the notes after them."], "r²SCAN+rVV10": {"reaction_energy_eV": -1.58}, "notes_on_the_results": {"doubts": ["At 400 °C its product mostly falls back.", "Its reaction energy is that of a lower form of the product, to which no way was calculated."]}}, {"equation": "Si(nPr)Cl₃ → Si(nPr)Cl₂* + Cl*", "r²SCAN+rVV10": {"top_eV": -0.04, "reaction_energy_eV": -0.48}, "notes_on_the_results": {"doubts": ["At 400 °C its product mostly falls back."]}}], "notes_on_the_results": {"doubts": ["One of the face's protons moved to, or well towards, another atom under the bound molecule. The binding includes that, and no barrier to it was searched for."]}}}, "inhibitor_layers": {"TiN(100)": {"form": "a layer of SiC₃H₇Cl₂ and Cl from Si(nPr)Cl₃, held by Si–Ti and Cl–Ti bonds (Si(nPr)Cl₃ → SiC₃H₇Cl₂* + Cl*)", "doubts": ["Some of these results are doubtful; see the notes after them."], "molecules_in_the_cell": 3, "molecules_per_nm2": 1.7, "height_Å": 5.8, "bonds_to_the_face_of_its_largest_fragment": {"Si–Ti": {"for_each_molecule": 1.0, "mean_Å": 2.62}, "Cl–Ti": {"for_each_molecule": 2.0, "mean_Å": 2.66}}, "share_of_the_face_hidden_from_above": 0.79, "widest_opening_from_above_Å": 3.3, "widest_opening_with_one_missing_Å": 5.7, "energy_of_adding_the_first_eV": {"r²SCAN+rVV10": -2.56, "rev-vdW-DF2": -2.19, "optB88-vdW": -2.46, "spread": "0.37 eV (14%)"}, "loss_by_H₂": {"equation": "C₃H₇Cl₂Si* + H₂ → C₃H₈Cl₂Si + H*", "doubts": ["Some of these results are doubtful; see the notes after them."], "top_eV": {"r²SCAN+rVV10": 0.98, "rev-vdW-DF2": 1.05, "optB88-vdW": 1.08, "spread": "0.10 eV (10%)"}, "note": "In r²SCAN+rVV10 its top is crossed far faster than this, and the rate is set by the escape of what leaves.", "reaction_energy_with_the_by_product_adsorbed_eV": {"r²SCAN+rVV10": 0.46, "rev-vdW-DF2": 0.63, "optB88-vdW": 0.58, "spread": "0.17 eV (37%)"}, "reaction_energy_with_the_by_product_in_the_gas_eV": {"r²SCAN+rVV10": 1.97, "rev-vdW-DF2": 1.98, "optB88-vdW": 2.15, "spread": "0.18 eV (9%)"}, "vibrations": "calculated", "log10_rate_per_molecule_per_second": {"r²SCAN+rVV10": [-9.8, -5.7, -3.2], "rev-vdW-DF2": [-9.9, -5.8, -3.3], "optB88-vdW": [-11.5, -7.0, -4.3], "spread": [1.7, 1.3, 1.1]}, "notes_on_the_results": {"doubts": ["The layer is crowded, in that its weakest molecule gains 0.3 eV less than a lone one in r²SCAN+rVV10. Any one molecule's loss can relieve that, so a fast loss may only thin the layer."]}}, "notes_on_the_results": {"doubts": ["The program warned of the cell with 1 molecule (density in vacuum).", "The program warned of the cell with 2 molecules (density in vacuum).", "The program warned of the cell with 3 molecules (density in vacuum).", "The program warned of the cell with 4 molecules (density in vacuum).", "The program warned of the layer with a hole (density in vacuum)."]}}, "Al₂O₃": {"form": "a layer of SiC₃H₇Cl₂ from Si(nPr)Cl₃, held by Si–O bonds, in place of some of the face's H (Si(nPr)Cl₃ + H* → SiC₃H₇Cl₂* + HCl)", "molecules_in_the_cell": 3, "molecules_per_nm2": 2.7, "height_Å": 5.5, "bonds_to_the_face": {"Si–O": {"for_each_molecule": 1.0, "mean_Å": 1.59}}, "share_of_the_face_hidden_from_above": 0.85, "widest_opening_from_above_Å": 3.2, "widest_opening_with_one_missing_Å": 4.7, "face's_protons_left_in_the_cell": {"O–H": 5}, "energy_of_adding_the_first_eV": {"r²SCAN+rVV10": -1.09, "rev-vdW-DF2": -0.94, "optB88-vdW": -1.15, "HSE06-D3(BJ)": -1.22, "ωB97M-V": -1.17, "spread": "0.28 eV (26%)"}, "loss_by_heat": {"equation": "C₃H₇Cl₂OSi* + H* → C₃H₈Cl₂OSi", "doubts": ["Some of these results are doubtful; see the notes after them."], "top_eV": {"r²SCAN+rVV10": 0.75, "rev-vdW-DF2": 0.67, "optB88-vdW": 0.66, "HSE06-D3(BJ)": 0.78, "ωB97M-V": 0.8, "spread": "0.14 eV (19%)"}, "reaction_energy_with_the_by_product_in_the_gas_eV": {"r²SCAN+rVV10": 1.77, "rev-vdW-DF2": 1.55, "optB88-vdW": 1.83, "HSE06-D3(BJ)": 1.91, "ωB97M-V": 1.86, "spread": "0.36 eV (20%)"}, "vibrations": "calculated", "log10_rate_per_molecule_per_second": {"r²SCAN+rVV10": [2.5, 6.0, 8.0], "rev-vdW-DF2": [4.6, 7.5, 8.8], "optB88-vdW": [1.9, 5.6, 7.8], "HSE06-D3(BJ)": [1.1, 4.9, 7.3], "ωB97M-V": [1.6, 5.3, 7.5], "spread": [3.5, 2.6, 1.5]}, "notes_on_the_results": {"doubts": ["The layer is crowded, in that its weakest molecule gains 0.4 eV less than a lone one in r²SCAN+rVV10. Any one molecule's loss can relieve that, so a fast loss may only thin the layer."]}}, "loss_by_H₂": {"equation": "C₃H₇Cl₂Si* + H₂ → C₃H₈Cl₂Si + H*", "doubts": ["Some of these results are doubtful; see the notes after them."], "top_eV": {"r²SCAN+rVV10": 1.97, "rev-vdW-DF2": 1.98, "optB88-vdW": 2.05, "HSE06-D3(BJ)": 1.94, "ωB97M-V": 2.04, "spread": "0.11 eV (6%)"}, "reaction_energy_with_the_by_product_in_the_gas_eV": {"r²SCAN+rVV10": 2.14, "rev-vdW-DF2": 2.01, "optB88-vdW": 2.36, "HSE06-D3(BJ)": 2.21, "ωB97M-V": 2.25, "spread": "0.35 eV (16%)"}, "vibrations": "calculated", "log10_rate_per_molecule_per_second": {"r²SCAN+rVV10": [-16.0, -11.7, -9.0], "rev-vdW-DF2": [-16.1, -11.8, -9.0], "optB88-vdW": [-16.8, -12.3, -9.4], "HSE06-D3(BJ)": [-15.7, -11.5, -8.7], "ωB97M-V": [-16.7, -12.2, -9.4], "spread": [1.1, 0.8, 0.7]}, "notes_on_the_results": {"doubts": ["A stretch of its way has no located saddle, and a higher one may lie there.", "The layer is crowded, in that its weakest molecule gains 0.4 eV less than a lone one in r²SCAN+rVV10. Any one molecule's loss can relieve that, so a fast loss may only thin the layer."]}}}}, "precursor_on_a_full_layer": {"TiN(100)": {"note": "These take the layer as given, though r²SCAN+rVV10 doesn't show it to stay at 550 °C.", "cell": "1.78 nm², with 202 atoms in the slab and its layer, 2×2 k-points and a cutoff of 510 eV", "not_searched": ["The products of scission of its Mo–Cl bond didn't keep their bonds as DFT relaxed them."], "whole_molecule": {"held_by": "bonding of its Cl to the face's Ti and bonding of its Mo to an inhibitor's Cl", "shortest_distances_Å": {"its Mo to an inhibitor's Cl": 2.5, "its Cl to the face's Ti": 2.41}, "height_of_its_Mo_above_the_undisturbed_layer's_highest_heavy_atom_Å": -0.7, "bader_charge_of_the_bound_molecule_e": -1.0, "binding_energy_eV": {"r²SCAN+rVV10": -3.35, "rev-vdW-DF2": -2.69, "optB88-vdW": -3.01, "spread": "0.66 eV (20%)"}, "vibrations": "estimated", "desorption": {"log10_prefactor_per_second_at_400_C": 19.3, "log10_rate_constant_per_second": {"r²SCAN+rVV10": [-12.2, -5.2, -0.7], "rev-vdW-DF2": [-5.9, -0.3, 3.3], "optB88-vdW": [-8.9, -2.6, 1.4], "spread": [6.3, 4.9, 4.0]}}}, "fastest_reaction_by_r²SCAN+rVV10_at_400_C": {"equation": "[C₃H₇Cl₂Si]* + MoCl₅ → Cl* + [C₃H₇Cl₂Si]MoCl₄*, where the inhibitor's group is in square brackets", "doubts": ["Some of these results are doubtful; see the notes after them."], "sort": "an attack at the Cl that anchors the inhibitor, with a ligand going to the face's Ti", "vibrations": "estimated", "notes_on_the_results": {"doubts": ["A constrained structure stands in for its transition state, so its rate is rough. By r²SCAN+rVV10 at 400 °C its product mostly falls back, so its rate rests on the assumed further step, and would be higher if that is quicker.", "No top was located before its product, and none is given. A constrained structure beyond that product stands in for one in its rates, which would be about the same without it."]}}, "log10_rate_of_the_fastest_reaction_per_site_per_second": {"r²SCAN+rVV10": [-3.7, -2.9, -2.4], "rev-vdW-DF2": [-3.7, -2.9, -2.4], "optB88-vdW": [-3.3, -2.5, -2.1], "spread": [0.4, 0.4, 0.3]}}, "Al₂O₃": {"note": "These take the layer as given, though r²SCAN+rVV10 doesn't show it to stay at 250 or 400 or 550 °C.", "cell": "1.11 nm², with 147 atoms in the slab and its layer, 1×1 k-points and a cutoff of 540 eV", "doubts": ["Some of these results are doubtful; see the notes after them."], "whole_molecule": {"held_by": "hydrogen bonding of its Cl to the face's H", "shortest_distances_Å": {"its Cl to the face's H": 2.47}, "height_of_its_Mo_above_the_undisturbed_layer's_highest_heavy_atom_Å": -1.9, "bader_charge_of_the_bound_molecule_e": -0.01, "binding_energy_eV": {"r²SCAN+rVV10": -0.83, "rev-vdW-DF2": -0.71, "optB88-vdW": -1.07, "HSE06-D3(BJ)": -1.05, "spread": "0.36 eV (43%)"}, "vibrations": "estimated", "desorption": {"log10_prefactor_per_second_at_400_C": 16.5, "log10_rate_constant_per_second": {"r²SCAN+rVV10": [9.9, 11.4, 12.3], "rev-vdW-DF2": [11.0, 12.3, 13.1], "optB88-vdW": [7.6, 9.6, 10.9], "HSE06-D3(BJ)": [7.8, 9.8, 11.0], "spread": [3.4, 2.7, 2.2]}}}, "fastest_reaction_by_r²SCAN+rVV10_at_400_C": {"equation": "O–H* + MoCl₅ → O–MoCl₄* + HCl", "doubts": ["Some of these results are doubtful; see the notes after them."], "sort": "exchange of its Cl with the face's O–H", "lengths_at_its_top_Å": {"O–H, parting": 1.35, "H–Cl, forming": 1.44, "Mo–O, forming": 1.83}, "barrier_eV": {"r²SCAN+rVV10": 1.4, "rev-vdW-DF2": 1.44, "optB88-vdW": 1.48, "HSE06-D3(BJ)": 1.42, "spread": "0.08 eV (6%)"}, "top_eV": {"r²SCAN+rVV10": 0.57, "rev-vdW-DF2": 0.72, "optB88-vdW": 0.41, "HSE06-D3(BJ)": 0.37, "spread": "0.35 eV (61%)"}, "reaction_energy_with_the_by_product_in_the_gas_eV": {"r²SCAN+rVV10": -0.26, "rev-vdW-DF2": -0.12, "optB88-vdW": -0.38, "HSE06-D3(BJ)": -0.64, "spread": "0.52 eV (200%)"}, "desorption_barrier_of_the_by_product_eV": "The products lie under 0.1 eV higher apart than where the path ended, which may be a strained state.", "vibrations": "calculated and from the clean face and estimated", "log10_prefactor_per_second_at_400_C": 11.8, "notes_on_the_results": {"doubts": ["Other bonds changed too, or an inhibitor was pushed up, and the energies include that."]}}, "log10_rate_of_the_fastest_reaction_per_site_per_second": {"r²SCAN+rVV10": [-6.0, -4.9, -4.2], "rev-vdW-DF2": [-7.5, -6.1, -5.1], "optB88-vdW": [-4.5, -3.7, -3.2], "HSE06-D3(BJ)": [-4.2, -3.5, -3.0], "spread": [3.3, 2.6, 2.1]}, "other_reactions": [{"equation": "O–[C₃H₇Cl₂Si]* + MoCl₅ → O–MoCl₄* + [C₃H₇Cl₂Si]Cl, where the inhibitor's group is in square brackets", "r²SCAN+rVV10": {"top_eV": 0.8, "reaction_energy_with_the_by_product_in_the_gas_eV": -0.15}}], "notes_on_the_results": {"doubts": ["D3's coefficients for Mo switch near these structures, by a step of about 0.13 eV for each such atom, so HSE06-D3(BJ)'s values are less sure."]}}}, "precursor_on_a_layer_with_one_molecule_missing": {"TiN(100)": {"note": "These take the layer as given, though r²SCAN+rVV10 doesn't show it to stay at 550 °C.", "cell": "1.78 nm², with 188 atoms in the slab and its layer, 2×2 k-points and a cutoff of 510 eV", "not_searched": ["No further reaction was searched, since in the learned potential the precursor reacts freely with the face itself."], "whole_molecule": {"held_by": "bonding of its Cl to the face's Ti and bonding of its Mo to the face's N", "shortest_distances_Å": {"its Cl to the face's Ti": 2.4}, "height_of_its_Mo_above_the_undisturbed_layer's_highest_heavy_atom_Å": -3.4, "bader_charge_of_the_bound_molecule_e": -1.33, "binding_energy_eV": {"r²SCAN+rVV10": -5.77, "rev-vdW-DF2": -5.04, "optB88-vdW": -5.29, "spread": "0.73 eV (13%)"}, "vibrations": "estimated", "desorption": {"log10_prefactor_per_second_at_400_C": 19.3, "log10_rate_constant_per_second": {"r²SCAN+rVV10": [-35.5, -23.3, -15.6], "rev-vdW-DF2": [-28.5, -17.8, -11.1], "optB88-vdW": [-30.9, -19.7, -12.6], "spread": [7.0, 5.5, 4.5]}}}, "fastest_reaction_by_r²SCAN+rVV10_at_400_C": {"equation": "MoCl₅ → MoCl₄* + Cl*", "doubts": ["Some of these results are doubtful; see the notes after them."], "sort": "scission of its Mo–Cl bond", "lengths_at_its_top_Å": {"Mo–Cl, parting": 3.55}, "barrier_eV": {"r²SCAN+rVV10": 0.98, "rev-vdW-DF2": 0.92, "optB88-vdW": 0.91, "spread": "0.07 eV (7%)"}, "top_eV": {"r²SCAN+rVV10": -4.79, "rev-vdW-DF2": -4.11, "optB88-vdW": -4.38, "spread": "0.68 eV (14%)"}, "reaction_energy_eV": {"r²SCAN+rVV10": -5.71, "rev-vdW-DF2": -5.01, "optB88-vdW": -5.25, "spread": "0.70 eV (12%)"}, "vibrations": "from the clean face and estimated", "log10_prefactor_per_second_at_400_C": 13.2, "notes_on_the_results": {"doubts": ["By r²SCAN+rVV10 at 400 °C its product mostly falls back, so its rate rests on the assumed further step, and would be higher if that is quicker.", "Its saddle wasn't followed down to the reactants and the products."]}}, "log10_rate_of_the_fastest_reaction_per_site_per_second": {"r²SCAN+rVV10": [-0.7, -0.4, -0.2], "rev-vdW-DF2": [-0.3, -0.1, 0.0], "optB88-vdW": [-0.4, -0.2, 0.0], "spread": [0.4, 0.3, 0.2]}}, "Al₂O₃": {"note": "These take the layer as given, though r²SCAN+rVV10 doesn't show it to stay at 250 or 400 or 550 °C.", "cell": "1.11 nm², with 135 atoms in the slab and its layer, 1×1 k-points and a cutoff of 540 eV", "whole_molecule": {"held_by": "bonding of its Mo to the face's O and hydrogen bonding of its Cl to the face's H", "shortest_distances_Å": {"its Cl to the face's H": 2.31, "its Mo to the face's O": 2.17}, "height_of_its_Mo_above_the_undisturbed_layer's_highest_heavy_atom_Å": -1.7, "bader_charge_of_the_bound_molecule_e": -0.16, "binding_energy_eV": {"r²SCAN+rVV10": -1.38, "rev-vdW-DF2": -1.16, "optB88-vdW": -1.44, "HSE06-D3(BJ)": -1.54, "spread": "0.38 eV (28%)"}, "vibrations": "estimated", "desorption": {"log10_prefactor_per_second_at_400_C": 18.4, "log10_rate_constant_per_second": {"r²SCAN+rVV10": [5.1, 8.1, 10.0], "rev-vdW-DF2": [7.2, 9.7, 11.3], "optB88-vdW": [4.5, 7.6, 9.6], "HSE06-D3(BJ)": [3.5, 6.9, 8.9], "spread": [3.7, 2.8, 2.4]}}}, "fastest_reaction_by_r²SCAN+rVV10_at_400_C": {"equation": "O–H* + MoCl₅ → O–MoCl₄* + HCl", "sort": "exchange of its Cl with the face's O–H", "lengths_at_its_top_Å": {"O–H, parting": 1.27, "H–Cl, forming": 1.49, "Mo–O, forming": 1.92}, "barrier_eV": {"r²SCAN+rVV10": 1.09, "rev-vdW-DF2": 1.06, "optB88-vdW": 1.09, "HSE06-D3(BJ)": 1.1, "spread": "0.04 eV (4%)"}, "top_eV": {"r²SCAN+rVV10": -0.29, "rev-vdW-DF2": -0.1, "optB88-vdW": -0.34, "HSE06-D3(BJ)": -0.44, "spread": "0.34 eV (117%)"}, "reaction_energy_with_the_by_product_in_the_gas_eV": {"r²SCAN+rVV10": -0.94, "rev-vdW-DF2": -0.77, "optB88-vdW": -0.97, "HSE06-D3(BJ)": -1.27, "spread": "0.50 eV (53%)"}, "desorption_barrier_of_the_by_product_eV": "The products lie under 0.1 eV higher apart than where the path ended, which may be a strained state.", "vibrations": "calculated and from the clean face and estimated", "log10_prefactor_per_second_at_400_C": 13.2}, "log10_rate_of_the_fastest_reaction_per_site_per_second": {"r²SCAN+rVV10": [1.6, 1.0, 0.6], "rev-vdW-DF2": [-0.1, -0.4, -0.5], "optB88-vdW": [2.1, 1.4, 1.0], "HSE06-D3(BJ)": [2.5, 2.2, 1.6], "spread": [2.6, 2.6, 2.1]}, "other_reactions": [{"equation": "MoCl₅ → MoCl₄* + Cl*", "r²SCAN+rVV10": {"reaction_energy_eV": -0.62}, "notes_on_the_results": {"doubts": ["At 400 °C its product mostly falls back."]}}, {"equation": "O–[C₃H₇Cl₂Si]* + MoCl₅ → O–MoCl₄* + [C₃H₇Cl₂Si]Cl, where the inhibitor's group is in square brackets", "doubts": ["Some of these results are doubtful; see the notes after them."], "r²SCAN+rVV10": {"top_eV": 0.27, "reaction_energy_with_the_by_product_in_the_gas_eV": -0.27}, "notes_on_the_results": {"doubts": ["Its saddle wasn't followed down to the reactants and the products."]}}]}}, "comparison": {"about": "These are calculated steps on ideal slabs, and no forecast of whether or where a film grows, even where the methods agree. A rule that we built on such steps called 22 of 50 published cases of selective deposition rightly (44%), where always saying “no selectivity” gets 25. What follows comes from the same states as the rates above. The precursor's uptake is how often an empty site gains it for at least a second. Where the bound molecule stays that long, every collision is assumed to count, less any that a calculated saddle before that state turns back. Otherwise it's the collisions times the chance of its likeliest reaction that leaves its central atom there. It has a range where a product can fall back or carry that atom off, or where the whole molecule, if it ignored its neighbours, would fill most sites but leaves within a second, as the further step that uses that state up takes a second or no time. Where r²SCAN+rVV10 has a by-product leave within that second, its calculated exit is the further step, and gives no range. By our own criterion the inhibitor stays where a lone molecule takes the layer's form within 100 s at 100 Pa, and then can't return to the gas within a second. A form that loses an H to a metal, or an acidic one to a bare metallic nitride's N or a metal's adsorbed O (whose hop to the metal is assumed), stays instead unless it's over 0.2 eV uphill in free energy, with that H adsorbed or gone as H₂ at 0.1 Pa, and always where we lack the H's energy. The layer is then taken to be complete, unless heat removes one of its molecules, or takes one over the top of a scission on a metal (other than a β hydrogen's), within a second, which may only thin it, and the precursor then has no rate. Nor has it where a form that wouldn't last crosses such a top, or loses one of two fragments other than H, sooner than it returns to the gas. Otherwise, where no form stays the surface is taken to be clean, though a few molecules may still break there, and where only another form does, whose layer wasn't calculated, the precursor has no rate. A layer is full by our own cut-off on what a further molecule gains, and a missing molecule's site is as it was before the inhibitor came. Further bonds, cross-links and reactions of a molecule's leftover ligands are left out, and only a few sorts of loss were searched. A form that has given off a by-product is assumed not to return, though on a hydroxylated oxide it might, by taking a neighbouring OH's proton.", "the_inhibitor's_fate": {"TiN(100)": {"note": "These leave out its decomposition, which has no calculated rate.", "r²SCAN+rVV10": ["stays unless it decomposes", "stays unless it decomposes", "doesn't stay"], "rev-vdW-DF2": ["stays unless it decomposes", "stays unless it decomposes", "doesn't stay"], "optB88-vdW": ["stays unless it decomposes", "stays unless it decomposes", "doesn't stay"]}, "Al₂O₃": {"r²SCAN+rVV10": ["thins or decomposes", "thins or decomposes", "thins or decomposes"], "rev-vdW-DF2": ["thins or decomposes", "thins or decomposes", "thins or decomposes"], "optB88-vdW": ["thins or decomposes", "thins or decomposes", "thins or decomposes"], "HSE06-D3(BJ)": ["thins or decomposes", "thins or decomposes", "thins or decomposes"], "ωB97M-V": ["thins or decomposes", "thins or decomposes", "thins or decomposes"]}}, "log10_of_the_precursor's_uptake_on_TiN(100)_over_that_on_Al₂O₃": {"without the inhibitor": {"r²SCAN+rVV10": [0.0, 0.0, 0.0], "rev-vdW-DF2": [0.0, 0.0, 0.0], "optB88-vdW": [0.0, 0.0, 0.0], "spread": [0.0, 0.0, 0.0]}}, "at_400_C": {"the inhibitor": "By r²SCAN+rVV10, on TiN(100) the inhibitor stays unless it decomposes, and on Al₂O₃ it thins or decomposes. On TiN(100) each of its molecules keeps a reactive group on its Si, whose further reactions are left out. On TiN(100) no rate is given for the layer's loss by heat. On Al₂O₃ heat removes a better-held molecule of the layer in about 10^-6 s (C₃H₇Cl₂OSi* + H* → C₃H₈Cl₂OSi, +1.8 eV). What that leaves can differ from the calculated gap.", "without the inhibitor": "By r²SCAN+rVV10, on TiN(100) the precursor binds by 6.6 eV and stays, and is assumed to be taken up at every collision, which is an upper limit, as any barrier on its way in is left out. On Al₂O₃ the precursor is taken up by reacting (O–H* + MoCl₅ → O–MoCl₄* + HCl), at about 10^4 s⁻¹. On Al₂O₃ part of that reaction's way has no calculated top, so the rate may be too high. Its calculated uptake is within tenfold on the two by all 3 methods. It's over 1 s⁻¹ on both by all 3 methods."}}}